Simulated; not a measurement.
{"formula": "Sn6Te5Se", "space_group": "C2/m", "property": "orbital make-up of the electronic states", "method": {"name": "r²SCAN+rVV10, with Löwdin's projections of the states", "program": "our DFT code", "known_error": "In our tests on 61 crystals, our DFT code and VASP agreed within 0.05 eV on a centre and 1 point on a share nine times in ten, but another choice of orbitals often changes a share by 10 to 60% of itself, and typically moves a centre by 0.1 eV, or by 0.3 for an early metal's d and 0.7 for a metal's p."}, "notes": ["Our DFT code projects the states on free atoms' orbitals, made orthogonal by Löwdin's method, and our own script averages over energy, so counts and shares are approximate.", "A shell's centre is the mean energy of the middle 80% of its filled states, over all its element's atoms, and its marks are the means around their 10% and 90% points. Its count includes its share of the bonds, so a formally empty shell has one too.", "Energies are from the Fermi level, and states are counted down to −17 eV. A shell may have gaps between its marks, so its centre is a mean and needn't be a level. Weight in a distant band can pull a mark far out, and the centre too.", "Densities of states are of both spins, and are converged to about 5%, except beside narrow peaks and in dips. Those at the Fermi level are averaged over about 0.1 eV, so beside a steep edge they take in its tail.", "The rest of the states lies in shells that aren't named, such as most elements' outer s, or in no orbital, as between the atoms.", "These states are calculated without spin–orbit coupling, which would split Se 4p, Sn 5p and Te 5p.", "The remaining notes are on the crystal's structure and ground state.", "The ground state's two gaps alone don't show whether spin–orbit coupling has inverted the bands."], "caution": "The crystal's structure or ground state is in some doubt; see the notes after the results.", "values": {"filled_shells": {"Sn 5s": {"electrons_per_atom": 1.9, "centre_eV": -6.73, "lower_mark_eV": -9.7, "upper_mark_eV": -1.5}, "Sn 5p": {"electrons_per_atom": 1.9, "centre_eV": null, "lower_mark_eV": null, "upper_mark_eV": -1.7}, "Te 5s": {"electrons_per_atom": 1.8, "centre_eV": -11.91, "lower_mark_eV": -12.8, "upper_mark_eV": -8.0}, "Te 5p": {"electrons_per_atom": 4.3, "centre_eV": -3.42, "lower_mark_eV": -7.0, "upper_mark_eV": -1.3}, "Se 4p": {"electrons_per_atom": 4.5, "centre_eV": -3.66, "lower_mark_eV": -6.8, "upper_mark_eV": -1.6}}, "states_at_the_fermi_level_per_eV_per_atom": 0.006, "mean_states_per_eV_per_atom_in_ranges_from_the_fermi_level": {"−1.5 to 0 eV": 0.31, "−0.3 to 0 eV": 0.002, "0 to 0.3 eV": 0.081, "0 to 1.5 eV": 0.53}, "shares_at_the_fermi_level_percent": {"Sn 5p": 67, "Te 5s": 12, "Te 5p": 8, "Sn 5s": 4, "Se 4p": 1, "the rest": 8}, "states_at_the_fermi_level_per_eV_per_atom_of_its_element": {"Sn 5s": 0.0, "Sn 5p": 0.008, "Te 5s": 0.002, "Te 5p": 0.001, "Se 4p": 0.001}}, "structure": {"cell": {"a": 7.679, "b": 13.32, "c": 7.684, "beta": 109.54}, "sites": [["Sn", "4i", 0.2588, 0, 0.7448], ["Sn", "8j", 0.2429, 0.3384, 0.7441], ["Te", "2a", 0, 0, 0], ["Te", "4g", 0, 0.3278, 0], ["Te", "4h", 0, 0.1654, 0.5], ["Se", "2d", 0, 0.5, 0.5]], "relaxed_in": "r²SCAN+rVV10", "starting_structure": "a calculated one from the Alexandria database"}, "ground_state": {"method": "r²SCAN+rVV10", "program": "our DFT code", "energy_above_hull_meV_per_atom": 15, "magnetic_order": "none"}, "notes_on_the_results": {"notes": ["Part of Sn 5p lies far down, among the s bands, which pull its lower mark down to −11.3 eV, and can pull its centre too, which comes out at −4.37 eV, so neither is given as a value.", "Within 1.5 eV of the Fermi level the density of states, per eV and atom and averaged over about 0.1 eV, is highest (0.81) at +0.80 eV. Unaveraged, it is under 0.002, as in a gap or a very light band, from about −0.23 to +0.07 eV.", "The remaining notes are on the crystal's structure and ground state.", "The ground state's bands, in r²SCAN+rVV10, touch or overlap only slightly, and that functional can close a real gap."]}, "run_times": {"this_property": ["Our DFT code, r²SCAN+rVV10 single point with density of states (12 atoms, 180 k-points, 1,089-point k-mesh for the density of states): 66 s on 16 vCPUs (AMD EPYC)."]}}